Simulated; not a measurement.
{"formula": "CrCu3Au12", "space_group": "P4/mmm", "property": "Mössbauer parameters", "of": {"nucleus": "197Au"}, "method": {"name": "r²SCAN", "program": "dft", "known_error": "Those of linear gold(I) were 11 to 38% too small, and those of square-planar gold(III) up to 1.9 mm/s off, most of all where the measured one is near zero. These runs use the DFT code's usual PAW data, as the ground state did."}, "notes": ["The hyperfine field rests on the calculated magnetic order, leaves out its orbital and dipolar parts, which can be as large, and isn't given as a value. It has hardly been tested at this nucleus, and may be several times off.", "Spin–orbit coupling is left out, which can move the gradients at and beside Au. In our tests it moved some heavy elements' by next to nothing, and Bi's in Bi₂Se₃ by over half.", "The gradients are those of the magnetic state, whose order, uneven filling of the orbitals or slight distortion can give a site a gradient or an asymmetry that the structure's symmetry forbids.", "The remaining notes are on the crystal's structure and ground state.", "r²SCAN puts the magnetic metals Cr, Fe and Co too low in energy beside many of their compounds, so one that has been made can seem unstable, most of all where that element is among its competing phases.", "r²SCAN can give a metal moments that are too large, or that the real one lacks, and can choose the wrong order."], "caution": "Some of these results are doubtful; see the notes after them.", "structure": {"cell": {"a": 4.041, "c": 16.022}, "sites": [["Cr", "1a", 0, 0, 0], ["Cu", "1b", 0, 0, 0.5], ["Cu", "2g", 0, 0, 0.2533], ["Au", "1c", 0.5, 0.5, 0], ["Au", "1d", 0.5, 0.5, 0.5], ["Au", "2h", 0.5, 0.5, 0.2526], ["Au", "4i", 0, 0.5, 0.1286], ["Au", "4i", 0, 0.5, 0.3764]], "relaxed_in": "r²SCAN", "starting_structure": "a calculated one from the Alexandria database"}, "values": {"sites": {"Au1": {"isomer_shift_mm_per_s": null, "quadrupole_splitting_mm_per_s": -0.46, "Vzz_1e21_V_per_m2": -4.29, "asymmetry": 0, "Vzz_axis": "along c", "contact_hyperfine_field_T": null}, "Au2": {"isomer_shift_mm_per_s": null, "quadrupole_splitting_mm_per_s": -0.56, "Vzz_1e21_V_per_m2": -5.24, "asymmetry": 0, "Vzz_axis": "along c", "contact_hyperfine_field_T": null}, "Au3": {"isomer_shift_mm_per_s": null, "quadrupole_splitting_mm_per_s": -0.5, "Vzz_1e21_V_per_m2": -4.68, "asymmetry": 0, "Vzz_axis": "along c", "contact_hyperfine_field_T": null}, "Au4": {"isomer_shift_mm_per_s": null, "quadrupole_splitting_mm_per_s": -0.43, "Vzz_1e21_V_per_m2": -4.06, "asymmetry": 0.06, "Vzz_axis": "at right angles to c", "contact_hyperfine_field_T": null}, "Au5": {"isomer_shift_mm_per_s": null, "quadrupole_splitting_mm_per_s": -0.59, "Vzz_1e21_V_per_m2": -5.59, "asymmetry": 0.07, "Vzz_axis": "at right angles to c", "contact_hyperfine_field_T": null}}}, "ground_state": {"method": "r²SCAN", "program": "dft", "energy_above_hull_meV_per_atom": 23, "magnetic_order": "ferromagnetic", "kind_of_order_is_decided_in_this_method": false}, "notes_on_the_results": {"notes": ["The parameters are for atoms at rest. Velocities are for the γ ray of 77.3 keV. The splitting has the sign of eQVzz, for the ground level's tabulated quadrupole moment Q of +547 mb (Stone, IAEA, INDC(NDS)-0833, 2021). A site's number counts its element's sites in the structure's order.", "At Au1 the isomer shift comes out as +0.99 mm/s.", "At Au1 the calculation gives a contact hyperfine field of −80.1 T, counted as positive along the crystal's net spin moment.", "At Au2 the isomer shift comes out as +0.15 mm/s.", "At Au2 the calculation gives a contact hyperfine field of +15.8 T, counted as positive along the crystal's net spin moment.", "At Au3 the isomer shift comes out as +0.20 mm/s.", "At Au3, a coarser mesh of k-points changes the quadrupole splitting by 0.04 mm/s.", "At Au3 the calculation gives a contact hyperfine field of +13.0 T, counted as positive along the crystal's net spin moment.", "At Au4 the isomer shift comes out as +0.59 mm/s.", "At Au4, a coarser mesh of k-points changes the quadrupole splitting by 0.05 mm/s.", "At Au4 the calculation gives a contact hyperfine field of −30.5 T, counted as positive along the crystal's net spin moment.", "At Au5 the isomer shift comes out as +0.15 mm/s.", "At Au5, a coarser mesh of k-points changes the quadrupole splitting by 0.07 mm/s.", "At Au5 the calculation gives a contact hyperfine field of +5.3 T, counted as positive along the crystal's net spin moment.", "By Löwdin's projections in the DFT code, Au2's d orbitals hold 9.76 electrons, and dxy + dx²−y² − (dxz + dyz)/2 − dz² is +0.02, with z along the axis of Vzz; Au3's d orbitals hold 9.76 electrons, and dxy + dx²−y² − (dxz + dyz)/2 − dz² is +0.01, with z along the axis of Vzz; Au5's d orbitals hold 9.76 electrons, and dxy + dx²−y² − (dxz + dyz)/2 − dz² is +0.02, with z along the axis of Vzz. These counts move charge from anions to cations, so they compare only between sites with like neighbours, and to about 0.03 electron. A positive imbalance makes Vzz more positive, but uneven p orbitals, which aren't counted, often outweigh it.", "The isomer shift is against a source in Pt, from the density at the nucleus by a straight line that is fitted to the measured shifts of 12 sites. It misses those by nearly a fifth of their range, so the shift isn't given as a value.", "The remaining notes are on the crystal's structure and ground state.", "The magnetic order is undecided, since the lowest states are too close to rank with confidence."]}, "run_times": {"this_property": ["r²SCAN single point with electric field gradients (16 atoms, 726 k-points, spin-polarised): 40 s on 16 vCPUs (AMD EPYC).", "r²SCAN single point with electric field gradients on a coarser k-mesh as a check (16 atoms, 324 k-points, spin-polarised): 2.5 min on 4 vCPUs (Intel Xeon).", "r²SCAN single point (16 atoms, 1,152 k-points, spin-polarised): 3.7 min on 16 vCPUs (Intel Xeon).", "Together these used 80 vCPU-minutes."]}}